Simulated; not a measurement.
{"material": "amorphous SiO₂/largely crystalline HfO₂ with an oxide layer of Pr, at 3.6×10¹⁴ cations/cm²", "family": "thinner and thicker dipole layers between amorphous silica and largely crystalline hafnia", "design": {"dopant": "Pr", "codopant": null, "share": 50, "cations": 4}, "added_cations_1e14_per_cm2": {"Pr": 3.63}, "method": "Learned potentials made this structure. NEP89 quenched the two films, and PET-MAD relaxed them, and then, with every mass set to 25 u, melted the middle of the stack at 5000 K, held it at 3200 K for 4.5 ps, cooled it to 1400 K in 9 ps and then to 100 K, and relaxed it. r²SCAN in our DFT code at 500 eV (PAW, Γ point, dipole correction) then relaxed it for up to 12 steps, towards 0.12 eV/Å. Atoms tagged 0 stayed where the potentials put them, and those tagged 2 moved as one body. The undoped stacks' and crystalline oxides' values were calculated beforehand in our DFT code, with the same PAW files. A threshold shift is the vacuum step of a blank, which is the same stack with a layer of HfO₂, less this stack's. The learned potential is poor for open 4f shells, so it melted La in place of Pr, and only the DFT relaxation tells the two apart. There Pr is trivalent, with its 4f electrons held in the core, so their levels are left out of the gap. The blank's layer has as many cations as this one. What HSE06 adds to the blank is taken from a blank with eight. No cell was tested for whether bonds still join the silica to the hafnia.", "check_against_measurements": "At this dose the method failed its check. With La, Al and Y, mean shifts from the blank were 0.165 V off, where predicting no shift gives 0.166, though the three came out in the measured order. From the stack with no layer, which wasn't the check's zero, they were 0.05 V off. The measured values were interpolated or scaled from other doses, and the other elements and quantities are unchecked at this one. No measured shift was compared for Pr.", "limits": "There is no silicon channel, gate metal or fixed charge, and the layer was put at the interface by hand. The potentials have no explicit long-range electrostatics. PET-MAD's energies favour large dipoles more than r²SCAN's do, so it probably exaggerates differences between layers. The slab's free faces can set its gap. The melt's height is fixed by an assumed volume for each oxide, which the added thickness mostly repeats.", "note": "This is one small glass. Its step scatters from glass to glass by 0.6 to 1.2 V, depending on the layer, so only the mean of many is a prediction. A state's shares are as our DFT code divides it among the atoms, and another division would give other shares.", "caution": "Some of these results are doubtful; see the notes after them.", "zero_of_the_shifts": "The blank only adds HfO₂ to HfO₂, which should shift nothing, yet its vacuum step lies 0.21 ± 0.05 V from that of the stack with no layer, for an unknown cause. So the zero of these shifts is unsure by about that much, and those from the blank were mostly more negative than the measured ones.", "threshold_shift_of_all_cells_V": {"mean": -0.309, "standard_error": 0.072, "cells": 127, "mean_from_the_stack_with_no_layer": -0.095}, "r2SCAN": {"vacuum_step_hafnia_less_silica_eV": 0.197, "slab_gap_eV": 3.395, "highest_filled_state_shares": {"O": 0.96, "Si": 0.0, "Hf": 0.04, "Pr": 0.0}, "lowest_empty_state_shares": {"O": 0.5, "Si": 0.04, "Hf": 0.17, "Pr": 0.29}, "threshold_shift_V": -0.861, "largest_force_left_eV_per_angstrom": 0.042, "dopants": {"Pr": {"effective_coordination_number": 4.98, "oxygen_bond_angstrom": 2.415, "share_of_its_oxygens_on_Si": 0.5, "share_of_its_oxygens_on_Hf": 0.6}}, "Si_O_Si_bridges": 43, "oxygens_on_one_Si": 10, "O_O_bonds": 0}, "structure_from_the_learned_potentials": {"cell_angstrom": [10.5, 10.5, 27.0], "elements": "O Si Si O Si Si O O O O O O O O Si Si O Si O O Si O Si O O O O O O O O O Si Si Si Si O Si O O O O O O O O O Si Si Si O O Si O Si Si Si O O Si O Si O O O O O O O O Si O O O O Hf O Hf Hf O O Hf O O Hf O O O O O O O O O Hf O O O O Hf Hf O Hf Hf Hf O O Hf O Hf O O Hf Hf Hf O Hf O Hf Hf O Hf O O O O O O O O O O O O Hf O O Hf O O Hf Hf O O O O O Pr Pr O O Pr O Pr", "tags": "0011110101001001111010101000011110000011100111111000010001011110000010012121122121112112222211121212122112222122222112121111111221211112222112121111111111", "positions_angstrom": [[3.792, 8.636, 7.395], [7.759, 6.128, 5.662], [9.792, 1.284, 9.322], [6.717, 8.396, 12.177], [0.164, 8.699, 8.734], [1.194, 8.174, 11.542], [2.529, 9.743, 5.466], [4.117, 5.215, 9.602], [0.84, 8.974, 7.269], [9.637, 7.438, 8.577], [9.82, 1.981, 7.797], [0.315, 0.647, 5.777], [1.196, 8.194, 9.882], [5.934, 2.507, 5.371], [5.158, 8.145, 8.136], [7.0, 1.614, 10.78], [8.67, 3.588, 11.58], [3.138, 1.347, 8.772], [6.461, 1.864, 12.269], [5.305, 6.587, 7.754], [3.247, 10.374, 11.545], [7.894, 6.068, 7.273], [4.798, 5.24, 11.107], [7.062, 10.428, 5.325], [6.453, 2.726, 9.673], [6.581, 5.103, 5.213], [7.075, 1.338, 7.523], [5.059, 8.904, 5.088], [7.426, 7.683, 5.252], [8.295, 6.148, 12.259], [5.324, 8.278, 9.704], [6.178, 0.395, 10.003], [8.052, 5.024, 11.159], [0.003, 4.905, 5.8], [1.467, 10.311, 6.55], [2.9, 5.617, 5.595], [6.392, 8.9, 7.393], [5.436, 4.038, 5.679], [3.714, 4.44, 11.968], [4.408, 9.314, 11.889], [0.773, 3.8, 12.264], [0.161, 3.307, 5.647], [8.515, 2.015, 5.474], [6.385, 4.836, 11.153], [1.917, 9.588, 11.993], [8.5, 1.254, 10.312], [2.762, 2.826, 9.229], [10.053, 2.743, 11.925], [6.048, 1.44, 8.728], [7.073, 1.446, 5.905], [10.377, 5.223, 7.399], [4.625, 1.343, 8.103], [3.629, 8.592, 5.759], [8.745, 5.214, 9.66], [6.535, 8.962, 5.754], [9.963, 1.967, 6.177], [4.356, 5.309, 8.018], [0.179, 2.249, 10.369], [9.2, 5.596, 5.079], [5.093, 1.538, 13.198], [3.105, 0.278, 9.991], [5.396, 8.201, 11.306], [10.132, 10.2, 9.162], [1.372, 5.433, 5.127], [4.016, 4.548, 5.008], [2.956, 5.472, 7.22], [5.168, 4.098, 7.294], [2.117, 0.875, 7.624], [8.244, 9.422, 14.179], [3.246, 7.139, 5.187], [9.157, 5.873, 8.252], [9.717, 1.708, 13.062], [4.423, 7.461, 21.993], [8.273, 5.794, 17.094], [0.926, 10.275, 21.948], [7.863, 7.756, 16.757], [5.847, 4.386, 16.078], [0.925, 3.655, 20.458], [4.426, 8.907, 20.471], [4.892, 2.805, 14.162], [6.177, 5.07, 19.976], [4.498, 2.784, 16.248], [7.905, 3.532, 18.373], [0.914, 3.58, 18.378], [4.424, 3.654, 20.46], [9.755, 7.952, 15.926], [1.842, 6.74, 11.963], [6.177, 10.32, 19.986], [0.924, 5.02, 21.933], [7.923, 10.274, 21.947], [7.927, 5.022, 21.933], [2.675, 5.069, 19.977], [4.796, 7.593, 14.74], [5.624, 0.294, 14.059], [2.427, 10.437, 17.837], [7.922, 2.217, 21.989], [10.32, 5.971, 14.198], [7.922, 7.461, 21.991], [2.534, 9.03, 16.25], [6.174, 6.317, 21.563], [6.29, 8.929, 14.121], [4.423, 2.215, 21.991], [0.925, 8.908, 20.473], [4.431, 7.954, 16.694], [9.783, 2.13, 17.975], [2.676, 2.54, 20.175], [9.675, 7.794, 20.181], [7.925, 8.908, 20.472], [9.674, 10.32, 19.991], [6.548, 0.036, 17.819], [6.174, 7.794, 20.18], [2.674, 10.321, 19.988], [9.674, 6.315, 21.563], [9.673, 1.073, 21.572], [2.674, 6.316, 21.563], [0.718, 0.866, 17.789], [9.479, 4.894, 15.764], [0.925, 2.217, 21.987], [1.092, 7.716, 16.81], [6.174, 1.069, 21.57], [5.999, 1.532, 16.648], [9.118, 7.578, 13.607], [0.781, 5.668, 16.661], [4.417, 3.925, 18.177], [4.475, 9.411, 18.195], [8.095, 4.05, 14.548], [2.906, 4.133, 15.812], [9.674, 2.542, 20.177], [4.429, 10.273, 21.945], [9.859, 2.979, 16.146], [4.426, 5.02, 21.933], [6.328, 9.184, 16.256], [7.832, 8.94, 18.342], [7.416, 7.053, 14.757], [6.47, 4.885, 17.872], [9.676, 5.069, 19.975], [6.173, 2.541, 20.176], [7.923, 3.656, 20.458], [2.675, 7.795, 20.181], [2.982, 6.694, 17.334], [2.397, 4.737, 17.673], [2.675, 1.071, 21.57], [8.359, 0.87, 17.273], [0.925, 7.461, 21.992], [10.225, 8.313, 12.173], [3.726, 1.202, 12.368], [3.276, 1.434, 16.956], [6.232, 5.189, 14.026], [8.255, 1.572, 14.862], [1.017, 8.769, 18.385], [4.806, 6.736, 11.705], [2.003, 5.18, 13.759], [5.977, 6.839, 17.436], [1.745, 4.416, 10.241]]}, "structure_after_r2SCAN": {"cell_angstrom": [10.5, 10.5, 27.0], "elements": "O Si Si O Si Si O O O O O O O O Si Si O Si O O Si O Si O O O O O O O O O Si Si Si Si O Si O O O O O O O O O Si Si Si O O Si O Si Si Si O O Si O Si O O O O O O O O Si O O O O Hf O Hf Hf O O Hf O O Hf O O O O O O O O O Hf O O O O Hf Hf O Hf Hf Hf O O Hf O Hf O O Hf Hf Hf O Hf O Hf Hf O Hf O O O O O O O O O O O O Hf O O Hf O O Hf Hf O O O O O Pr Pr O O Pr O Pr", "tags": "0011110101001001111010101000011110000011100111111000010001011110000010012121122121112112222211121212122112222122222112121111111221211112222112121111111111", "positions_angstrom": [[3.792, 8.636, 7.395], [7.759, 6.128, 5.662], [9.843, 1.267, 9.31], [6.834, 8.406, 12.055], [0.189, 8.682, 8.735], [1.315, 8.076, 11.472], [2.529, 9.743, 5.466], [4.169, 5.21, 9.61], [0.84, 8.974, 7.269], [9.642, 7.435, 8.579], [9.82, 1.981, 7.797], [0.315, 0.647, 5.777], [1.275, 8.155, 9.816], [5.934, 2.507, 5.371], [5.158, 8.145, 8.136], [7.055, 1.568, 10.741], [8.801, 3.567, 11.562], [3.135, 1.374, 8.773], [6.558, 1.81, 12.238], [5.305, 6.587, 7.754], [3.312, 10.348, 11.54], [7.894, 6.068, 7.273], [4.884, 5.213, 11.101], [7.062, 10.428, 5.325], [6.476, 2.7, 9.671], [6.581, 5.103, 5.213], [7.075, 1.338, 7.523], [5.059, 8.904, 5.088], [7.426, 7.683, 5.252], [8.375, 6.088, 12.288], [5.302, 8.284, 9.688], [6.224, 0.361, 9.964], [8.14, 4.984, 11.173], [0.003, 4.905, 5.8], [1.467, 10.311, 6.55], [2.9, 5.617, 5.595], [6.392, 8.9, 7.393], [5.436, 4.038, 5.679], [3.801, 4.417, 11.965], [4.496, 9.307, 11.868], [0.911, 3.712, 12.246], [0.161, 3.307, 5.647], [8.515, 2.015, 5.474], [6.466, 4.774, 11.181], [2.02, 9.484, 11.968], [8.549, 1.239, 10.283], [2.8, 2.87, 9.171], [10.165, 2.688, 11.894], [6.046, 1.428, 8.725], [7.073, 1.446, 5.905], [10.377, 5.223, 7.399], [4.625, 1.343, 8.103], [3.629, 8.592, 5.759], [8.77, 5.21, 9.658], [6.535, 8.962, 5.754], [9.963, 1.967, 6.177], [4.356, 5.309, 8.018], [0.247, 2.234, 10.326], [9.2, 5.596, 5.079], [5.196, 1.495, 13.168], [3.119, 0.312, 10.003], [5.469, 8.192, 11.278], [10.175, 10.181, 9.169], [1.372, 5.433, 5.127], [4.016, 4.548, 5.008], [2.956, 5.472, 7.22], [5.168, 4.098, 7.294], [2.117, 0.875, 7.624], [8.412, 9.412, 14.099], [3.246, 7.139, 5.187], [9.157, 5.873, 8.252], [9.836, 1.626, 12.993], [4.629, 7.407, 21.848], [8.473, 5.775, 17.001], [1.132, 10.222, 21.803], [8.044, 7.721, 16.657], [5.973, 4.408, 15.98], [1.131, 3.602, 20.313], [4.632, 8.853, 20.326], [5.037, 2.8, 14.084], [6.383, 5.017, 19.832], [4.713, 2.747, 16.17], [8.113, 3.486, 18.202], [1.111, 3.501, 18.235], [4.63, 3.601, 20.315], [9.965, 7.885, 15.758], [1.966, 6.623, 11.818], [6.383, 10.266, 19.842], [1.13, 4.967, 21.788], [8.129, 10.221, 21.802], [8.133, 4.968, 21.788], [2.881, 5.015, 19.832], [5.018, 7.501, 14.609], [5.727, 0.25, 14.021], [2.669, 10.35, 17.702], [8.128, 2.163, 21.844], [10.484, 5.829, 14.158], [8.128, 7.408, 21.847], [2.763, 8.971, 16.096], [6.38, 6.263, 21.418], [6.484, 8.91, 14.014], [4.629, 2.161, 21.846], [1.131, 8.855, 20.328], [4.641, 7.895, 16.555], [10.013, 1.995, 17.88], [2.882, 2.487, 20.031], [9.881, 7.74, 20.036], [8.131, 8.854, 20.327], [9.88, 10.267, 19.846], [6.727, -0.006, 17.694], [6.38, 7.74, 20.035], [2.88, 10.268, 19.844], [9.88, 6.262, 21.418], [9.879, 1.02, 21.427], [2.88, 6.263, 21.418], [0.967, 0.779, 17.649], [9.663, 4.757, 15.748], [1.131, 2.163, 21.843], [1.32, 7.653, 16.649], [6.38, 1.016, 21.425], [6.264, 1.52, 16.488], [9.337, 7.52, 13.643], [0.965, 5.611, 16.592], [4.613, 3.86, 18.062], [4.683, 9.337, 18.069], [8.243, 3.988, 14.547], [3.055, 4.025, 15.722], [9.88, 2.488, 20.033], [4.635, 10.219, 21.8], [10.074, 2.841, 16.038], [4.632, 4.967, 21.788], [6.502, 9.153, 16.139], [8.025, 8.919, 18.208], [7.59, 7.066, 14.668], [6.683, 4.858, 17.75], [9.881, 5.015, 19.831], [6.379, 2.488, 20.032], [8.129, 3.602, 20.314], [2.881, 7.741, 20.036], [3.199, 6.622, 17.147], [2.586, 4.685, 17.582], [2.88, 1.018, 21.426], [8.57, 0.777, 17.16], [1.131, 7.408, 21.847], [10.352, 8.182, 12.11], [3.801, 1.168, 12.376], [3.562, 1.344, 16.887], [6.409, 5.197, 13.934], [8.389, 1.534, 14.838], [1.226, 8.669, 18.227], [4.929, 6.709, 11.679], [2.142, 5.018, 13.762], [6.195, 6.818, 17.32], [1.829, 4.476, 10.291]]}, "notes_on_the_results": {"known_limit": "Where our DFT code holds a lanthanide's 4f shell in the core, it uses pslibrary's PAW files with an added f projector. That projector was set by agreement with VASP, so a repeat in VASP isn't wholly independent. "}, "run_times": ["melt and quench of 2 cells with the learned potential PET-MAD, 64 runs (154 atoms): 2,975 to 7,373 s each on 4 vCPUs (AMD EPYC, Intel Xeon).", "r²SCAN relaxation in our DFT code, 128 runs (154 atoms): 126 to 710 s each on 16 vCPUs (AMD EPYC, Intel Xeon).", "HSE06 single point in our DFT code, 4 runs (154 atoms): 412 to 942 s each on 16 vCPUs (AMD EPYC, Intel Xeon)."]}